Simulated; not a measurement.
{"formula": "Pu2Ir3Zn", "space_group": "R-3m", "property": "Mössbauer parameters", "of": {"nucleus": "193Ir"}, "method": {"name": "r²SCAN", "program": "dft", "known_error": "These runs use the DFT code's usual PAW data, as the ground state did."}, "notes": ["The hyperfine field rests on the calculated magnetic order, leaves out its orbital and dipolar parts, which can be as large, and isn't given as a value. It has hardly been tested at this nucleus, and may be several times off.", "Spin–orbit coupling is left out, which can move the gradients at and beside Pu and Ir. In our tests it moved some heavy elements' by next to nothing, and Bi's in Bi₂Se₃ by over half.", "The gradients are those of the magnetic state, whose order, uneven filling of the orbitals or slight distortion can give a site a gradient or an asymmetry that the structure's symmetry forbids.", "Where the asymmetry is near 1, the signs and Vzz's axis say little.", "A range runs over a site's atoms, which the magnetic state makes differ.", "The remaining notes are on the crystal's structure and ground state.", "A partly filled 5f shell has several states in r²SCAN, and a calculation can end in one that is up to 0.1 eV per atom above the lowest, with another gap and another ranking of the magnetic orders. In our tests, r²SCAN's volumes for metals with moments on plutonium ran from 6% too small to 10% too large.", "The ground state's moments on plutonium are the spins alone, without the orbital moments that spin–orbit coupling brings. The real moments on plutonium, and their order, may be quite different, and in many such metals they vanish.", "DFT can miss strong correlation in the 5f bands of plutonium, so the real states at the Fermi level may be quite different.", "r²SCAN can give a metal moments that are too large, or that the real one lacks, and can choose the wrong order."], "caution": "The crystal's structure or ground state is in some doubt; see the notes after the results.", "structure": {"cell": {"a": 5.514, "c": 12.155}, "sites": [["Pu", "6c", 0, 0, 0.3748], ["Ir", "9d", 0.5, 0, 0.5], ["Zn", "3a", 0, 0, 0]], "relaxed_in": "r²SCAN", "starting_structure": "a calculated one from the Alexandria database"}, "values": {"sites": {"Ir": {"isomer_shift_mm_per_s": {"from": 0.84, "to": 0.86}, "quadrupole_splitting_mm_per_s": {"from": 4.56, "to": 4.7}, "Vzz_1e21_V_per_m2": {"from": 25.7, "to": 26.9}, "asymmetry": {"from": 0.92, "to": 0.99}, "contact_hyperfine_field_T": null}}}, "ground_state": {"method": "r²SCAN", "program": "dft", "energy_above_hull_meV_per_atom": 2, "magnetic_order": "antiferromagnetic"}, "notes_on_the_results": {"notes": ["The parameters are for atoms at rest. Velocities are for the γ ray of 73 keV. The splitting has the sign of eQVzz, for the ground level's tabulated quadrupole moment Q of +751 mb (Stone, IAEA, INDC(NDS)-0833, 2021).", "At Ir the asymmetry is so near 1 that the quadrupole splitting and Vzz have no sign.", "At Ir the calculation gives a contact hyperfine field of size 0.0 to 19.6 T.", "By Löwdin's projections in the DFT code, Ir's d orbitals hold 8.02 electrons, and dxy + dx²−y² − (dxz + dyz)/2 − dz² is −0.16, with z along the axis of Vzz. These counts move charge from anions to cations, so they compare only between sites with like neighbours, and to about 0.03 electron. A positive imbalance makes Vzz more positive, but uneven p orbitals, which aren't counted, often outweigh it.", "The isomer shift is against Ir metal, from the density at the nucleus by a straight line that is fitted to the measured shifts of 7 sites. So few sites make the known error itself unsure, and five of them are complex ions, which we calculated in salts of our own choice.", "The remaining notes are on the crystal's structure and ground state.", "In its magnetic order, a distortion strains the crystal by up to 0.4% and shifts atoms by up to 0.02 Å, which is averaged out in the structure that is given."]}, "run_times": {"this_property": ["r²SCAN single point with electric field gradients (12 atoms, 840 k-points, spin-polarised): 3.4 min on 16 vCPUs (Intel Xeon).", "r²SCAN single point with electric field gradients on a coarser k-mesh as a check (12 atoms, 420 k-points, spin-polarised): 1.7 min on 16 vCPUs (Intel Xeon).", "r²SCAN single point (12 atoms, 420 k-points, spin-polarised): 5.7 min on 16 vCPUs (Intel Xeon).", "Together these used 2.9 vCPU-hours."]}}